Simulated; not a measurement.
{"film": "organosilicate glass (SiCOH) with CH₂ as a quarter of its bridges", "guest": "Ir", "method": "Plane-wave PAW DFT in our DFT code, at Γ, in fixed periodic cells with one added atom of the guest. Many starts were proposed by a learned potential, and r²SCAN found every structure here, with a cutoff of 330 eV, coarse grids and a held total spin. Energies are single points at those structures, with a free spin and the program's search for lower electronic states, in r²SCAN, r²SCAN+rVV10 and PBEsol at 570 eV, and in HSE06 and DD-PBE0 at 510 eV. (The cutoffs are smooth, and the program's warnings quote their upper ends, 10% higher.) Another method may prefer another site, spin or path than r²SCAN's. DD-PBE0 is PBE0 with 1/ε∞ of exact exchange, here 0.44. A full shell with a wide gap was tested for a magnetic state only in r²SCAN. There is no spin–orbit coupling, and no thermal or zero-point term. A cell's highest filled and lowest empty Kohn–Sham levels are given where they lie at the guest, shifted for its images, which can put them outside the gap.", "cells": "The film is modelled by 5 periodic cells, with no surface, which were chosen from 12 for a low energy and a wide gap. Each was built from chosen groups, with no dangling bond, by Wooten, Winer and Weaire's bond switching on our own rough springs, at a chosen 1.75 g/cm³, so its chemistry is assumed, and a deposited film has more defects. The learned potential PET-MAD-S 1.6 then relaxed each, with or without a brief anneal, and kept whichever of 50 or more local disturbances lowered it, and r²SCAN+rVV10 relaxed it to zero stress. This record uses 3 of them.", "check_against_measurements": "We found no measured energy of solution or charge level to check these against. Ten ions' bonds in silica, two silicate glasses and As₂Se₃ were a mean of 3.7% from those in X-ray absorption, and mostly too long, which missed our mark of 3%. The measured ions have compensating charges nearby, which these lack, and six are in a glass of another composition.", "known_errors": "Cells scatter by a median 0.14 eV, and in 10 trials another seed's first search moved the stablest energy by a mean of 0.15 eV (each about 6% of a typical one), and at worst by 0.65 eV. In cells four times as large, 9 energies at charge +1 moved by a mean of 0.02 eV (about 1%), 16 at +2 by 0.10 eV (2%), and 10 at higher charges by 0.25 eV (5%), and at worst by 0.53 eV. About a tenth of charged sites have a potential that is centred away from the guest, and can be further off. VASP's r²SCAN, at the same structures, differed from 21 energies of solution by a mean of 0.04 eV (1.5%). A search twice as hard found a site over 0.1 eV lower for 16 of 81 charges, and ended that much higher for 3. Real films have rarer and deeper sites, and other defects, than a few small cells do, and their density may differ.", "film_alone": {"atoms_in_a_cell": {"Si": 32, "C": 16, "O": 48, "H": 32}, "density_g_per_cm3": 1.85, "r²SCAN_permittivity_at_Γ_as_a_median_of_three_cells": {"static": 3.51, "optical": 2.25}, "gap_at_Γ_eV": {"r²SCAN": 5.6, "r²SCAN+rVV10": 5.43, "PBEsol": 5.04, "HSE06": 6.34, "DD-PBE0": 8.67}}, "definitions": "An energy of solution is that of moving one atom from its own crystal (fcc Ir, relaxed in each semilocal method on a dense mesh), or from the vacuum, to the lowest site found in a cell. Any electrons go to or from the middle of that method's gap. A real contact sets another Fermi level, and each eV higher adds the charge × 1 eV, so a negative energy needn't mean that the metal dissolves. A charge is the whole cell's, and needn't be the guest's oxidation state. Its images are corrected by Kumagai and Oba's scheme. Charges from −1 to +3 were tried. A learned potential relaxed over 100 starts in a cell, in its voids and its bonds, and at each charge r²SCAN relaxed the lowest few and some others. In cell 1 r²SCAN also started from low sites found there for Rh. In cell 3 r²SCAN also started from low sites found there for Os. The guest replaces no atom, so a slow reaction with the film could end lower. A charge has values only if r²SCAN leaves no loose electron, hole or spin in the film in at least half of the cells, though the film's own bonds may take up or give a pair of electrons. A level under 0 or over the gap lies in a band. Two of the film's atoms count as bonded up to 0.33 Å over their covalent radii's sum, unless both are Si, Ge, B or P and they share two or more N, O or C neighbours. A bond is listed as broken or made only if their distance also changes by over 0.5 Å, and a metal's contacts with metals, Si or Ge aren't listed.", "stablest_charge_at_mid-gap": {"r²SCAN": "0", "r²SCAN+rVV10": "0", "PBEsol": "0", "HSE06": "0", "DD-PBE0": "0"}, "its_mean_energy_of_solution_eV": {"from_its_crystal": {"r²SCAN": 3.63, "r²SCAN+rVV10": 3.73, "PBEsol": 3.99}, "from_the_free_atom": {"r²SCAN": -3.47, "r²SCAN+rVV10": -3.84, "PBEsol": -4.39, "HSE06": -2.82, "DD-PBE0": -2.22}}, "references'_moments_μB": {"the_free_atom": 3.0}, "mean_charge_levels_over_the_valence_edge_eV": {"r²SCAN": {"+3/+2": -1.0, "+2/+1": -0.8, "+1/0": 2.11, "0/−1": 3.0}, "r²SCAN+rVV10": {"+3/+2": -0.99, "+2/+1": -0.79, "+1/0": 2.1, "0/−1": 2.98}, "PBEsol": {"+3/+2": -1.03, "+2/+1": -0.93, "+1/0": 2.08, "0/−1": 2.54}, "HSE06": {"+3/+2": -0.61, "+2/+1": -0.09, "+1/0": 2.76, "0/−1": 3.58}, "DD-PBE0": {"+3/+2": 0.38, "+2/+1": 1.4, "+1/0": 4.07, "0/−1": 4.96}}, "methods_agree_on": {"the_stablest_charge": true, "the_sign_from_its_crystal": true, "the_sign_from_the_free_atom": true}, "by_charge": {"−1": {"mean_from_its_crystal_eV": {"r²SCAN": 3.84, "r²SCAN+rVV10": 3.99, "PBEsol": 4.0}, "mean_from_the_free_atom_eV": {"r²SCAN": -3.27, "r²SCAN+rVV10": -3.58, "PBEsol": -4.37, "HSE06": -2.41, "DD-PBE0": -1.59}, "r²SCAN_lowest_sites": {"cell 1": {"from_its_crystal_eV": 3.88, "charge_correction_in_that_eV": 0.47, "film's_bonds_changed": {"broken": {"Si–C": 1, "C–H": 1}}, "neighbours_Å": "H 1.53, C 2.09, Si 2.21, C 2.23", "guest's_Bader_charge_e": -0.45, "cell's_moment_μB": 0, "highest_filled_level": {"over_the_film's_valence_edge_eV": 3.22, "share_on_the_guest": 0.59}, "lowest_empty_level": {"over_the_film's_valence_edge_eV": 6.06, "share_on_the_guest": 0.39}, "atoms_within_3.6_Å_of_the_guest_xyz": "H -1.06 -0.94 0.58; C -0.69 1.05 -1.66; Si -0.84 1.45 1.45; C 1.10 -1.23 1.51; H -0.35 0.53 -2.56; H -0.28 2.06 -1.71; H 0.62 -2.20 1.70; O 2.47 -1.32 -1.01; O 0.30 -1.79 -2.43; Si 2.67 -1.35 0.63; Si 0.96 -0.10 2.92; O -0.33 0.91 2.94; Si -2.50 1.17 -1.73; O -2.51 1.52 1.53; H 1.97 0.86 -2.76; O -3.44 0.37 -0.63; C -0.28 3.25 1.43"}, "cell 2": {"from_its_crystal_eV": 3.39, "charge_correction_in_that_eV": 0.46, "film's_bonds_changed": {"broken": {"Si–C": 2, "C–H": 1}, "made": {"C–H": 1}}, "neighbours_Å": "C 2.06, Si 2.22, C 2.25, Si 2.27", "guest's_Bader_charge_e": -1.14, "cell's_moment_μB": 0, "highest_filled_level": {"over_the_film's_valence_edge_eV": 3.07, "share_on_the_guest": 0.52}, "lowest_empty_level": {"over_the_film's_valence_edge_eV": 5.81, "share_on_the_guest": 0.39}, "atoms_within_3.6_Å_of_the_guest_xyz": "C -1.65 0.42 -1.16; Si -1.14 0.71 1.77; C 1.32 -1.78 0.35; Si 0.56 2.11 -0.61; H -2.30 -0.45 -1.04; H -1.33 0.47 -2.21; H 2.34 -1.36 0.36; H -2.27 1.30 -0.98; O -2.30 -0.41 2.17; C 1.43 1.80 -2.27; O -0.20 0.76 3.14; H 0.75 1.23 -2.90; Si 1.01 -2.32 2.09; O 1.77 2.75 0.38; H 2.31 1.16 -2.11; O -2.01 2.14 1.93; O -0.55 -2.38 2.55; Si 1.34 -3.21 -0.83"}, "cell 3": {"from_its_crystal_eV": 4.24, "charge_correction_in_that_eV": 0.49, "film's_bonds_changed": {"broken": {"Si–C": 1, "C–H": 1}}, "neighbours_Å": "H 1.53, C 2.08, Si 2.23, C 2.29", "guest's_Bader_charge_e": -0.41, "cell's_moment_μB": 0, "highest_filled_level": {"over_the_film's_valence_edge_eV": 3.26, "share_on_the_guest": 0.53}, "lowest_empty_level": {"over_the_film's_valence_edge_eV": 6.32, "share_on_the_guest": 0.38}, "atoms_within_3.6_Å_of_the_guest_xyz": "H -0.32 0.14 1.49; C 1.85 -0.95 -0.04; Si -1.22 -1.87 0.06; C -1.71 1.53 -0.09; H 2.57 -0.14 0.16; H 2.02 -1.24 -1.09; H -1.92 1.91 0.91; Si -2.84 0.24 -0.67; O -2.77 -1.28 -0.05; O 0.61 2.95 -0.60; Si -0.91 2.70 -1.23; O -0.20 -0.51 -3.10; O -1.04 -2.94 -1.23; O -0.80 1.98 -2.70; Si 2.42 -2.35 0.97; O -2.67 0.10 -2.30; Si -1.42 0.56 -3.19; H -0.97 -2.40 2.48; C -1.20 -2.99 1.59"}}}, "0": {"mean_from_its_crystal_eV": {"r²SCAN": 3.63, "r²SCAN+rVV10": 3.73, "PBEsol": 3.99}, "mean_from_the_free_atom_eV": {"r²SCAN": -3.47, "r²SCAN+rVV10": -3.84, "PBEsol": -4.39, "HSE06": -2.82, "DD-PBE0": -2.22}, "r²SCAN_lowest_sites": {"cell 1": {"from_its_crystal_eV": 3.65, "film's_bonds_changed": {"broken": {"Si–C": 2, "C–H": 1}, "made": {"C–C": 1, "C–H": 1}}, "neighbours_Å": "Si 2.23, Si 2.24, O 2.51", "guest's_Bader_charge_e": -1.19, "cell's_moment_μB": 1.0, "guest's_Hirshfeld_moment_μB": 0.9, "highest_filled_level": {"over_the_film's_valence_edge_eV": 1.16, "share_on_the_guest": 0.84}, "lowest_empty_level": {"over_the_film's_valence_edge_eV": 3.22, "share_on_the_guest": 0.79}, "atoms_within_3.6_Å_of_the_guest_xyz": "Si 1.04 1.96 0.27; Si -0.60 0.47 -2.11; O -1.62 0.59 1.82; O 0.85 0.26 2.71; O 0.22 2.69 1.51; H 0.45 -2.94 -0.92; O -0.14 -2.48 1.95; O -1.24 -0.89 -2.80; O -1.82 1.59 -2.17; Si -0.68 0.50 3.20; C 2.71 1.62 1.05; O 0.56 1.01 -3.15; O 1.12 3.15 -0.88; H 3.33 0.97 0.43"}, "cell 2": {"from_its_crystal_eV": 3.59, "film's_bonds_changed": {"broken": {"Si–C": 2, "C–H": 1}, "made": {"C–H": 1}}, "neighbours_Å": "C 2.01, C 2.18, Si 2.29, Si 2.35", "guest's_Bader_charge_e": -0.81, "cell's_moment_μB": 1.0, "guest's_Hirshfeld_moment_μB": 0.49, "highest_filled_level": {"over_the_film's_valence_edge_eV": 1.32, "share_on_the_guest": 0.38}, "lowest_empty_level": {"over_the_film's_valence_edge_eV": 2.29, "share_on_the_guest": 0.43}, "atoms_within_3.6_Å_of_the_guest_xyz": "C -1.55 0.03 -1.27; C 1.28 -1.73 0.33; Si -1.21 0.69 1.82; Si 0.63 2.15 -0.71; H -2.14 -0.86 -1.05; H -1.16 0.00 -2.30; H 2.28 -1.26 0.31; H -2.21 0.90 -1.16; O -0.19 0.74 3.11; O -2.34 -0.45 2.15; Si 1.00 -2.32 2.09; O 1.80 2.73 0.32; C 1.46 1.78 -2.35; H 0.76 1.23 -2.98; H 2.33 1.13 -2.20; O -2.02 2.12 1.89; O -0.56 -2.35 2.52; Si 1.32 -3.18 -0.90"}, "cell 3": {"from_its_crystal_eV": 3.66, "film's_bonds_changed": {"broken": {"Si–C": 2}}, "neighbours_Å": "C 1.88, Si 2.26, Si 2.28, O 2.35", "guest's_Bader_charge_e": -0.97, "cell's_moment_μB": 1.0, "guest's_Hirshfeld_moment_μB": 0.33, "highest_filled_level": {"over_the_film's_valence_edge_eV": 2.64, "share_on_the_guest": 0.37}, "lowest_empty_level": {"over_the_film's_valence_edge_eV": 4.03, "share_on_the_guest": 0.34}, "atoms_within_3.6_Å_of_the_guest_xyz": "C -0.38 1.84 -0.04; Si -1.55 -0.55 1.55; Si 1.75 0.06 1.46; O 0.66 -2.15 -0.66; H -1.36 2.18 -0.39; H 0.31 2.63 0.25; H -0.87 -0.66 -2.61; O 2.58 1.35 0.81; O -1.97 -2.15 1.35; Si 1.46 -2.86 0.63; C 2.67 -1.55 1.08; O -1.09 -0.46 3.14; H -3.16 1.03 0.50; C -3.17 0.41 1.40; Si 0.27 -2.77 -2.16; H 3.26 -1.42 0.17; C -0.88 -1.66 -3.06"}}}, "+1": {"mean_from_its_crystal_eV": {"r²SCAN": 4.32, "r²SCAN+rVV10": 4.35, "PBEsol": 4.43}, "mean_from_the_free_atom_eV": {"r²SCAN": -2.78, "r²SCAN+rVV10": -3.23, "PBEsol": -3.95, "HSE06": -2.41, "DD-PBE0": -1.96}, "r²SCAN_lowest_sites": {"cell 1": {"from_its_crystal_eV": 4.52, "charge_correction_in_that_eV": 0.42, "film's_bonds_changed": {"broken": {"Si–C": 2}}, "neighbours_Å": "C 1.83, O 2.24, Si 2.31, Si 2.32", "guest's_Bader_charge_e": -0.57, "cell's_moment_μB": 0, "lowest_empty_level": {"over_the_film's_valence_edge_eV": 1.56, "share_on_the_guest": 0.37}, "atoms_within_3.6_Å_of_the_guest_xyz": "C 1.39 -0.77 -0.90; O -1.44 0.40 1.68; Si 1.20 1.94 0.33; Si -0.64 0.41 -2.19; H 2.44 -0.55 -0.68; H 1.28 -1.54 -1.68; O 0.98 0.14 2.67; O 0.29 2.60 1.51; O -1.18 -1.01 -2.76; Si -0.56 0.36 3.15; O -1.86 1.49 -2.17; O -0.04 -2.62 1.95; O 0.57 0.94 -3.15; H 0.32 -3.22 -0.90; O 1.25 3.04 -0.87; C 2.84 1.55 1.09"}, "cell 2": {"from_its_crystal_eV": 4.33, "charge_correction_in_that_eV": 0.44, "film's_bonds_changed": {"broken": {"Si–C": 2}}, "neighbours_Å": "C 1.81, O 2.24, Si 2.33, Si 2.36", "guest's_Bader_charge_e": -0.6, "cell's_moment_μB": 0, "lowest_empty_level": {"over_the_film's_valence_edge_eV": 2.04, "share_on_the_guest": 0.38}, "atoms_within_3.6_Å_of_the_guest_xyz": "C -1.75 -0.45 0.07; O 1.56 0.27 1.59; Si 0.78 -2.18 -0.20; Si -0.44 0.14 -2.31; H -2.42 0.35 0.44; H -2.25 -1.38 -0.18; O 1.81 2.06 -0.13; O 2.06 -2.19 0.89; O 1.02 0.02 -3.00; Si 2.22 1.79 1.42; O -1.02 1.62 -2.59; Si 2.34 -1.15 2.08; O -1.38 -0.99 -3.02; C 1.46 -2.58 -1.90; C -0.41 -3.51 0.35"}, "cell 3": {"from_its_crystal_eV": 4.12, "charge_correction_in_that_eV": 0.39, "film's_bonds_changed": {"broken": {"Si–C": 2, "C–H": 2}, "made": {"C–C": 1, "C–H": 1}}, "neighbours_Å": "H 1.56, C 2.03, Si 2.30, O 2.34, O 2.54", "guest's_Bader_charge_e": -0.54, "cell's_moment_μB": 0, "highest_filled_level": {"over_the_film's_valence_edge_eV": -0.59, "share_on_the_guest": 0.52}, "lowest_empty_level": {"over_the_film's_valence_edge_eV": 3.29, "share_on_the_guest": 0.39}, "atoms_within_3.6_Å_of_the_guest_xyz": "H 1.22 0.56 0.80; C 1.13 0.87 -1.45; Si -0.71 1.97 0.95; O -1.64 -0.39 -1.62; Si 0.95 -1.02 1.89; H 1.82 0.07 -1.76; O -0.60 -1.52 1.95; H 1.73 1.68 -1.05; C 0.22 1.31 -2.60; O -2.17 1.71 1.62; Si -0.85 -0.10 -3.13; O 0.24 2.41 2.20; H 2.25 -2.39 0.36; C -0.65 3.27 -0.39; H 0.57 -1.99 -2.68; C 2.38 -2.09 1.41; H -3.22 -0.98 1.01; O 1.28 -0.28 3.29"}}}, "+2": {"mean_from_its_crystal_eV": {"r²SCAN": 7.92, "r²SCAN+rVV10": 7.85, "PBEsol": 7.88}, "mean_from_the_free_atom_eV": {"r²SCAN": 0.81, "r²SCAN+rVV10": 0.28, "PBEsol": -0.5, "HSE06": 0.85, "DD-PBE0": 0.98}, "r²SCAN_lowest_sites": {"cell 1": {"from_its_crystal_eV": 8.16, "charge_correction_in_that_eV": 1.52, "film's_bonds_changed": {"broken": {"Si–C": 1}, "made": {"Si–O": 1}}, "neighbours_Å": "C 2.02, O 2.07, O 2.08, O 2.48", "guest's_Bader_charge_e": 0.71, "cell's_moment_μB": 1.0, "guest's_Hirshfeld_moment_μB": 0.84, "highest_filled_level": {"over_the_film's_valence_edge_eV": -0.34, "share_on_the_guest": 0.75}, "lowest_empty_level": {"over_the_film's_valence_edge_eV": 1.26, "share_on_the_guest": 0.75}, "atoms_within_3.6_Å_of_the_guest_xyz": "C -1.48 1.04 -0.89; O 1.10 1.76 0.01; O -0.99 -1.80 0.32; O 0.19 1.02 2.25; H -1.31 2.11 -0.72; H -2.45 0.80 -0.44; H 1.87 -2.05 0.28; Si 0.75 2.37 1.53; Si -0.22 -2.97 -0.64; Si -1.56 0.74 -2.69; Si -2.13 -1.88 1.56; O -1.56 -0.91 2.74; O -0.50 -2.47 -2.15; C 1.56 -3.02 -0.12; Si -1.03 0.53 3.28; O -0.12 0.94 -3.37; Si 2.21 2.58 -0.97"}, "cell 2": {"from_its_crystal_eV": 7.78, "charge_correction_in_that_eV": 1.62, "film's_bonds_changed": {"broken": {"Si–C": 2}, "made": {"Si–O": 1}}, "neighbours_Å": "C 2.01, C 2.04, O 2.18, Si 2.35", "guest's_Bader_charge_e": 0.12, "cell's_moment_μB": 1.0, "guest's_Hirshfeld_moment_μB": 0.71, "highest_filled_level": {"over_the_film's_valence_edge_eV": -1.72, "share_on_the_guest": 0.45}, "lowest_empty_level": {"over_the_film's_valence_edge_eV": -0.22, "share_on_the_guest": 0.62}, "atoms_within_3.6_Å_of_the_guest_xyz": "C 0.86 1.56 0.93; C -0.42 0.81 -1.82; O -0.29 -2.10 0.49; Si -1.96 0.64 1.12; H -0.72 -0.07 -2.40; H 1.94 1.58 0.77; H 0.44 2.52 0.60; H -1.19 1.57 -1.85; Si 1.33 1.29 -2.04; H 1.96 -1.15 -1.65; H 2.37 -1.41 0.86; O -2.50 -0.89 1.32; C 2.46 -0.18 -1.77; Si 0.26 1.39 2.70; O -1.36 1.27 2.52; Si -1.81 -2.35 1.25; O 0.87 -0.03 3.25; H 3.22 -0.07 -1.00; Si 0.94 -3.33 0.39; O 1.57 2.78 -1.49"}, "cell 3": {"from_its_crystal_eV": 7.81, "charge_correction_in_that_eV": 1.66, "film's_bonds_changed": {"broken": {"Si–C": 2, "C–H": 2}, "made": {"C–C": 1, "C–H": 1}}, "neighbours_Å": "H 1.59, C 1.99, O 2.26, O 2.35, Si 2.40", "guest's_Bader_charge_e": 0.1, "cell's_moment_μB": 1.0, "guest's_Hirshfeld_moment_μB": 0.68, "lowest_empty_level": {"over_the_film's_valence_edge_eV": -1.17, "share_on_the_guest": 0.6}, "atoms_within_3.6_Å_of_the_guest_xyz": "H 1.14 0.51 0.98; C 1.06 0.96 -1.39; O -1.52 -0.35 -1.63; H 1.67 0.02 -1.53; O -0.43 -1.55 1.72; Si -0.58 2.17 0.85; Si 1.12 -1.06 1.92; H 1.77 1.69 -1.00; O -1.96 1.57 1.45; C 0.31 1.34 -2.62; Si -0.74 -0.08 -3.16; O 0.37 2.54 2.09; H 2.46 -2.30 0.31; H 0.64 -1.99 -2.68; C -0.59 3.40 -0.51; H -3.22 -1.04 0.94; C 2.57 -2.03 1.36; Si -3.21 -0.56 -1.46; O 1.34 -0.31 3.31"}}}, "+3": {"mean_from_its_crystal_eV": {"r²SCAN": 11.72, "r²SCAN+rVV10": 11.56, "PBEsol": 11.43}, "mean_from_the_free_atom_eV": {"r²SCAN": 4.62, "r²SCAN+rVV10": 3.98, "PBEsol": 3.06, "HSE06": 4.63, "DD-PBE0": 4.93}, "r²SCAN_lowest_sites": {"cell 1": {"from_its_crystal_eV": 12.0, "charge_correction_in_that_eV": 3.62, "film's_bonds_changed": {"broken": {"Si–C": 2, "C–H": 1}, "made": {"Si–O": 1, "C–O": 1}}, "neighbours_Å": "H 1.54, C 1.80, O 2.28, Si 2.32, O 2.62", "guest's_Bader_charge_e": 0.13, "cell's_moment_μB": 0, "lowest_empty_level": {"over_the_film's_valence_edge_eV": -0.46, "share_on_the_guest": 0.36}, "atoms_within_3.6_Å_of_the_guest_xyz": "H 0.02 1.46 -0.49; C -1.76 0.30 0.23; O 2.13 0.73 0.33; Si -0.41 -0.16 -2.27; O 0.18 -2.49 0.79; H -2.48 0.74 -0.46; O 1.03 0.11 2.49; O -2.44 0.19 1.49; Si 1.86 1.37 1.87; O 1.04 0.05 -2.94; O 0.88 2.63 1.71; O -1.67 0.94 -2.75; O -1.04 -1.54 -2.80; Si -0.93 -2.81 1.99"}, "cell 2": {"from_its_crystal_eV": 12.02, "charge_correction_in_that_eV": 3.59, "film's_bonds_changed": {"broken": {"Si–C": 3}, "made": {"Si–O": 1}}, "neighbours_Å": "C 1.82, C 2.02, O 2.16, Si 2.29", "guest's_Bader_charge_e": 0.06, "cell's_moment_μB": 0, "lowest_empty_level": {"over_the_film's_valence_edge_eV": -0.28, "share_on_the_guest": 0.38}, "atoms_within_3.6_Å_of_the_guest_xyz": "C 1.42 0.94 0.63; C 0.75 -0.67 -1.75; O -1.27 -1.55 0.80; Si -0.51 1.93 -1.12; H -0.17 -1.05 -2.22; H 1.39 -1.51 -1.49; H 2.40 0.46 0.71; H 1.35 1.94 1.06; H 1.12 -1.36 2.13; Si -0.28 -2.97 0.91; C 1.25 -2.39 1.77; C -2.37 2.00 -1.02; Si 1.55 0.53 -2.87; O -0.08 -3.29 -0.66; O 0.41 1.87 -2.78; O -3.22 0.07 1.02; O 0.09 3.33 -0.57; Si -2.87 -1.48 1.39; H -2.83 1.25 -1.68; O -2.02 2.25 1.89"}, "cell 3": {"from_its_crystal_eV": 11.13, "charge_correction_in_that_eV": 3.61, "film's_bonds_changed": {"broken": {"Si–C": 1, "C–H": 2}, "made": {"Si–O": 1}}, "neighbours_Å": "H 1.56, H 1.57, C 1.67, O 2.09, O 2.22", "guest's_Bader_charge_e": 0.88, "cell's_moment_μB": 0, "lowest_empty_level": {"over_the_film's_valence_edge_eV": -0.49, "share_on_the_guest": 0.29}, "atoms_within_3.6_Å_of_the_guest_xyz": "H -1.20 0.99 -0.07; H -1.10 -1.07 -0.37; C 0.20 0.34 -1.62; O 1.24 1.10 1.28; O 1.27 -1.35 1.22; Si 2.07 -0.14 2.08; H -0.83 2.89 1.19; O 1.31 -2.90 -0.83; O 2.47 -0.94 -2.12; Si 1.71 -2.93 0.74; Si 1.56 2.78 1.65"}}}}, "doubts": ["Some of these results are doubtful; see the notes after them."], "notes_on_the_results": {"doubts": ["At charge 0, the cells' sites rank quite differently in DD-PBE0 than in r²SCAN, so the mean there is probably too high, and its levels unsure.", "At charge +2 in cell 3, the charge may only just stay at the guest, as it didn't in the search's first look, which can have been at another site.", "At charge +2, the cells' sites rank quite differently in DD-PBE0 than in r²SCAN, so the mean there is probably too high, and its levels unsure."]}, "run_times": ["the guest's starting places, by geometry alone, 3 runs: 14 s each on 4 vCPUs (AMD EPYC).", "relaxations with a learned potential, and not DFT, 30 runs (129 atoms): 3 to 30 s each on one shared H100.", "relaxations at each charge, in r²SCAN at the searches' cutoff, in our DFT code, 3 runs (129 atoms): 3,069 to 6,289 s each on 16 vCPUs (Intel Xeon, Intel Xeon 6975P-C, Intel Xeon Platinum 8375C).", "relaxations at each charge, in r²SCAN at the searches' cutoff, in our DFT code, 13 runs (129 atoms): 141 to 4,161 s each on 4 vCPUs (AMD EPYC 9755, AMD EPYC 9845, Intel Xeon).", "relaxations of the film with the guest taken out, in r²SCAN at the searches' cutoff, in our DFT code, 5 runs (128 atoms): 284 to 883 s each on 4 vCPUs (AMD EPYC 9755).", "single points in r²SCAN, with the search for lower states, in our DFT code, 4 runs (128 atoms): 62 to 213 s each on 8 vCPUs (AMD EPYC 9755, Intel Xeon).", "single points in r²SCAN, then r²SCAN+rVV10, then PBEsol, with the search for lower states, in our DFT code, 18 runs (128 to 129 atoms): 62 to 747 s each on 8 vCPUs (AMD EPYC, AMD EPYC 9755, Intel Xeon).", "single points in HSE06, then DD-PBE0, with the search for lower states, in our DFT code, 3 runs (128 atoms): 14 to 16 s each on one H200.", "single points in HSE06, then DD-PBE0, with the search for lower states, in our DFT code, 15 runs (129 atoms): 28 to 41 s each on one H100.", "the free atom in r²SCAN, in our DFT code (1 atoms): 272 s on 8 vCPUs (AMD EPYC).", "the free atom in r²SCAN+rVV10, in our DFT code (1 atoms): 353 s on 8 vCPUs (AMD EPYC).", "the free atom in PBEsol, in our DFT code (1 atoms): 389 s on 8 vCPUs (AMD EPYC).", "the free atom in HSE06, in our DFT code (1 atoms): 138 s on 8 vCPUs (AMD EPYC).", "the free atom in DD-PBE0, in our DFT code (1 atoms): 201 s on 8 vCPUs (AMD EPYC 9755).", "the guest's own crystal, relaxed in r²SCAN, in our DFT code (1 atoms): 13 s on 8 vCPUs (AMD EPYC).", "the guest's own crystal, relaxed in r²SCAN+rVV10, in our DFT code (1 atoms): 15 s on 8 vCPUs (AMD EPYC).", "the guest's own crystal, relaxed in PBEsol, in our DFT code (1 atoms): 10 s on 8 vCPUs (AMD EPYC)."]}